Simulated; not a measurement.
{"property": "binding energies and charge levels of a defect pair", "host": "SiGe, ordered as zinc blende (the real alloy is random)", "formula": "SiGe", "space_group": "F-43m", "defect": "Sb on a site of Si next to an interstitial O", "symbol": "Sb_Si–O_i", "method": "The defects' values and the gaps are calculated by DFT, and not measured. The main ones are the hybrid HSE06's, with r²SCAN's beside them where those were obtained. The program is the DFT code, a plane-wave PAW code, at 420 eV, with one mean-value k-point in each supercell. In every functional the cell is held at r²SCAN's lattice, and the host's sites and the distances between them are r²SCAN's. At each charge r²SCAN relaxed many starts in the small cell (sites, bonds made or broken, spins and random moves), and the best of those in the main cell. HSE06 then relaxed the best few at the charges that might be stable, with further starts where a carrier might settle on one atom. In the main cell the lowest states' energies add r²SCAN's change from that k-point to a 2×2×2 mesh. Charged cells have Kumagai and Oba's correction (Phys. Rev. B 89, 195205), by our own code, with the static permittivity. Band edges are the perfect crystal's in the same functional, a hybrid's from a coarse mesh plus r²SCAN's change to a fine one, and they aren't shifted to the measured gap. As a check of the size, r²SCAN's lowest structures were relaxed again in the large cell. There is no spin–orbit coupling, dispersion term or vibrational energy. Each run's spin is collinear and fixed. Open shells with no net spin were tried only on dangling bonds in a covalent crystal, or where some moments had turned over by themselves. Holes on separate anions were mostly tried only with parallel spins, so their net spin is undecided.", "known_error": "Against 60 measured levels of pairs, most of them in Si and none a deep one in an oxide, this method's HSE06 missed by 0.09 eV on average and by at most 0.42, so close levels or spins may be in the wrong order, and 14 of the 60 came out metastable or at or beyond a band's edge. Against 18 measured binding energies HSE06 missed by 0.21 eV on average and by at most 0.74, nearly always binding too strongly. Other functionals' values weren't checked against measurements. Levels in wide-gap oxides and nitrides are probably less sure, since they move with the share of exact exchange. The large cell moved about 95% of r²SCAN's levels and bindings by 0.09 eV or less, though it tends to move a layered host's further. Searching 61 defects again, with three times the random moves, found a lower state in HSE06 for 5 of them, by 0.2 to 0.5 eV, and at 7 of 183 stable charges.", "definitions": "The two parts are nearest neighbours of their kinds of site, and an interstitial lies beside its partner or on an atom beside it. A binding energy is the separate parts' energy less the pair's, so it's positive where they attract. At a fixed charge the parts share it in the cheapest way that their counted states allow, which may leave a hole (h⁺) or an electron (e⁻) to the crystal. At a given Fermi level each has its own stable charge, and electrons come and go at that level. A neutral defect is the lowest of its neutral state and its charged ones with their carriers given to the crystal, at the band's edge or self-trapped. Each charge has the lowest sites, shape and spin that were found for it, so a level may join states on unlike sites. Levels are thermodynamic. Stable charges, structures and unlabelled values are HSE06's. A level at or just beyond an edge is of a localised state, and may lie inside the real gap, above all where HSE06's is too narrow. Another functional's values are for the same charges, from its own valence band, and may lie outside its own gap. They're left out where no such state was obtained in it, or its lowest isn't counted. A state isn't counted if a carrier has over 30% of its weight spread on the far half of the atoms, so shallow, hydrogen-like levels are missing, and such a donor or acceptor shows as charged across the gap. Nor is one in which the host breaks down at an extreme charge, by joining its anions with more holes than the parts bring or by further atoms leaving their sites, though most that have a milder charge's shape do count, as do most pairs with v_O at +2. Such states weren't searched in full. A state's energy is its cell's less the perfect cell's, with its electrons exchanged at the valence band's top and no reservoir for its atoms. Its nearest atoms are in Å from its middle. An atom's moment is the spin in its share of the cell, which can be a neighbour's dangling bond's. A small v is a vacancy.", "notes_with_values_in_HSE06_unless_they_name_another_method": [], "band_gap_eV": {"HSE06": 1.1, "r2SCAN": 0.77}, "binding_energies": {"at_fixed_charge": [{"reaction": "Sb_Si(+1) + O_i(0) → Sb_Si–O_i(+1)", "binding_eV": {"HSE06": -0.06, "r2SCAN": -0.06, "r2SCAN_in_the_large_cell": -0.05}}, {"reaction": "Sb_Si(+1) + O_i(0) + 2 e⁻ → Sb_Si–O_i(-1)", "binding_eV": {"HSE06": 0.09}}], "by_fermi_level_in_HSE06": [{"fermi_level": "the valence band's top", "reaction": "Sb_Si(+1) + O_i(0) → Sb_Si–O_i(+1)", "binding_eV": {"HSE06": -0.06}}, {"fermi_level": "mid-gap", "reaction": "Sb_Si(+1) + O_i(0) → Sb_Si–O_i(+1)", "binding_eV": {"HSE06": -0.06}}, {"fermi_level": "the conduction band's bottom", "reaction": "Sb_Si(+1) + O_i(0) + 2 e⁻ → Sb_Si–O_i(-1)", "binding_eV": {"HSE06": 0.09}}], "between_neutral_defects_in_HSE06": {"binding_eV": {"HSE06": -0.06}, "with_their_carriers_in_the_crystal": ["Sb_Si–O_i(+1)", "Sb_Si(+1)"]}}, "stable_charges_in_HSE06": [1, -1], "charge_transition_levels": [{"transition": "(+1/-1)", "above_valence_band_eV": {"HSE06": 1.02, "r2SCAN": 0.78, "r2SCAN_in_the_large_cell": 0.8}, "below_conduction_band_in_HSE06_eV": 0.07}], "parts_alone": {"Sb_Si": {"stable_charges_in_HSE06": [1], "charge_transition_levels": []}, "O_i": {"stable_charges_in_HSE06": [0], "charge_transition_levels": []}}, "states": [{"method": "HSE06, with r²SCAN's change to the finer mesh in its energy", "charge": 1, "stable_for_fermi_levels_eV": [0.0, 1.02], "net_spin_μB": 0, "structure": "One O lies between the sites, with 1 Si at 1.61 Å and 1 Ge at 1.77 Å. One Sb lies on a 4-fold site of Si, with 4 Ge at 2.57 to 2.62 Å and 1 O at 3.05 Å. Those two atoms are 3.05 Å apart. Of the host's other atoms, these have drawn apart: Ge–Si from 2.40 to 3.25 Å.", "energy_eV": {"HSE06": -6418.789}, "of_which_Kumagai_Oba_correction_eV": 0.154, "nearest_atoms": ["O 0.92 1.19 -0.23", "Sb -0.92 -1.19 0.23", "Si 2.14 1.96 0.50", "Ge 0.38 0.16 -1.56", "Ge -2.41 -2.65 -1.29", "Ge 0.71 -2.54 1.76", "Ge -2.27 0.47 1.74", "Ge 0.65 3.27 1.79", "Si -0.94 1.75 -2.69", "Ge 3.44 0.38 1.70", "Ge 3.42 3.17 -1.10"], "next_state_found": {"method": "HSE06, with r²SCAN's change to the finer mesh in its energy", "higher_by_eV": {"HSE06": 0.03}, "net_spin_μB": 0, "structure": "One O lies between the sites, with 1 Si at 1.60 Å and 1 Ge at 1.76 Å. One Sb lies on a 4-fold site of Si, with 4 Ge at 2.59 to 2.61 Å. Those two atoms are 3.51 Å apart. Of the host's other atoms, these have drawn apart: Ge–Si from 2.40 to 3.28 Å."}}, {"method": "HSE06, with r²SCAN's change to the finer mesh in its energy", "charge": -1, "stable_for_fermi_levels_eV": [1.02, 1.1], "net_spin_μB": 0, "structure": "One O lies between the sites, with 2 Si at 1.74 to 1.75 Å. One Sb lies on a 4-fold site of Si, with 4 Ge at 2.59 to 2.63 Å and 1 O at 2.63 Å. Those two atoms are 2.63 Å apart.", "energy_eV": {"HSE06": -6416.746}, "of_which_Kumagai_Oba_correction_eV": 0.014, "nearest_atoms": ["O -0.70 -0.87 0.70", "Sb 0.70 0.87 -0.70", "Si 0.32 -1.74 1.81", "Si -1.82 -1.74 -0.33", "Ge 2.17 2.39 -2.18", "Ge -0.84 2.33 0.83", "Ge -0.83 -0.63 -2.21", "Ge 2.21 -0.64 0.83", "Si -2.17 0.84 2.17", "Ge -0.74 -3.59 0.73", "Ge -3.57 -0.52 0.75", "Ge -0.75 -0.52 3.57"], "next_state_found": {"method": "HSE06, with r²SCAN's change to the finer mesh in its energy", "higher_by_eV": {"HSE06": 0.09}, "net_spin_μB": 0, "structure": "One Sb lies on a 4-fold site of Si, with 4 Ge at 2.57 to 2.62 Å and 1 O at 2.90 Å. One O lies between the sites, with 3 Si at 1.87 to 1.90 Å. Those two atoms are 2.90 Å apart."}}], "search": {"charges_tried": [-3, -2, -1, 0, 1, 2, 3], "r2SCAN_relaxations_in_the_small_cell": 361, "r2SCAN_relaxations_in_the_main_cell": 19, "HSE06_relaxations": 4}, "host_crystal": {"lattice": "relaxed in r²SCAN", "primitive_cell_Å": ["2.7725 -2.7725 0.0000", "-2.7725 0.0000 -2.7724", "2.7725 2.7725 0.0000"], "atoms_Å": ["Ge 2.7725 2.7725 0.0000", "Si 1.3863 -1.3863 -1.3862"], "static_permittivity_in_r2SCAN_xx_yy_zz": [13.0, 13.0, 13.0], "supercells": {"small": {"atoms": 64, "nearest_image_Å": 11.1}, "main": {"atoms": 216, "nearest_image_Å": 16.6, "matrix": [[3, 6, 3], [3, 0, 3], [3, 0, -3]], "k_point": [0.23, -0.23, -0.25]}, "large": {"atoms": 512, "nearest_image_Å": 22.2}}}, "run_times": ["search of many r²SCAN relaxations, four at a time, in the small cell, 12 runs (64 to 65 atoms): 399 to 2,127 s each on 16 vCPUs (AMD EPYC).", "r²SCAN relaxation, in the main cell, 20 runs: 5 to 12 s each on one H100.", "HSE06 band edges, in the primitive cell (2 atoms): 12 s on 32 vCPUs (AMD EPYC).", "r²SCAN band edges, in the primitive cell, 2 runs (2 atoms): 7 to 19 s each on 32 vCPUs (AMD EPYC).", "HSE06 relaxation, in the main cell, 5 runs: 10 to 14 s each on one H100.", "r²SCAN single point, in the main cell on 2×2×2 k-points, 10 runs: 7 to 13 s each on one H100.", "r²SCAN single point, in the main cell, 4 runs: 4 to 5 s each on one H100.", "r²SCAN relaxation, in the large cell, 3 runs: 13 to 17 s each on one H100."]}